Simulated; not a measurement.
{"formula": "K4Nb6O17", "space_group": "Pnma", "property": "a first look at the phonon spectrum and its stability", "method": {"name": "harmonic phonons in a learned potential, starting from the crystal as relaxed in r²SCAN", "program": "the learned potential PET-OMAD", "settings": {"potential": "PET-OMAD"}, "run_in": "PET-OMAD", "by_quantity": ["standard entropy: PET-OMAD, harmonic, on a structure that the potential relaxed and DFT didn't, at 298 K", "heat capacity: PET-OMAD, harmonic, at constant volume, on a structure that the potential relaxed and DFT didn't, at 298 K", "highest phonon at Γ without LO–TO splitting: PET-OMAD, harmonic, on a structure that the potential relaxed and DFT didn't"], "in_general": "The potential, and not DFT, relaxes the crystal. Force constants come from moving each atom in a supercell. A potential has no electric fields or spins, so the LO–TO splitting is missing. In PET-MAD, 14 of 217 non-magnetic crystals known at room temperature have imaginary modes, and nine in ten of the stable ones' entropies lie within 8% of measured ones (CRC Handbook; Robie and Hemingway, 1995). The potential gives the forces, and no DFT is run. Our own scripts relax the crystal, and find the force constants and frequencies at the calculated wavevectors. phonopy interpolates, and the scripts sum over its modes."}, "notes": ["Dispersion: the lowest and highest modes' frequencies in cm⁻¹ along three lines from Γ, in the reciprocal axes of the conventional cell, up to the wave that doubles the primitive cell. A point with * is interpolated."], "caution": "Some of these results are doubtful; see the notes after them.", "structure": {"cell": {"a": 33.088, "b": 7.829, "c": 6.496}, "sites": [["K", "4c", 0.0192, 0.25, 0.2214], ["K", "4c", 0.084, 0.25, 0.6629], ["K", "4c", 0.2174, 0.25, 0.3479], ["K", "4c", 0.281, 0.25, 0.8466], ["Nb", "4c", 0.4051, 0.25, 0.3574], ["Nb", "4c", 0.4514, 0.25, 0.8143], ["Nb", "8d", 0.1259, 0.0069, 0.2341], ["Nb", "8d", 0.1748, 0.0025, 0.7907], ["O", "4c", 0.0036, 0.25, 0.6286], ["O", "4c", 0.1199, 0.25, 0.211], ["O", "4c", 0.1694, 0.25, 0.7727], ["O", "4c", 0.3424, 0.25, 0.2813], ["O", "4c", 0.3805, 0.25, 0.6946], ["O", "4c", 0.4296, 0.25, 0.1056], ["O", "4c", 0.4545, 0.25, 0.5107], ["O", "8d", 0.068, 0.5118, 0.3057], ["O", "8d", 0.1087, 0.5125, 0.9091], ["O", "8d", 0.1488, 0.0033, 0.4937], ["O", "8d", 0.1793, 0.5018, 0.0889], ["O", "8d", 0.2255, 0.5238, 0.707]], "relaxed_in": "r²SCAN", "starting_structure": "a measured one from the Crystallography Open Database"}, "values": {"has_no_imaginary_phonon_by_a_learned_potential": true, "lowest_optical_phonon_at_Γ_(negative_if_imaginary)_by_a_learned_potential_in_cm⁻¹": 17, "highest_phonon_at_Γ_without_the_LO_shift_by_a_learned_potential_in_cm⁻¹": 886, "lowest_phonon_among_the_waves_that_double_the_cell_(negative_if_imaginary)_by_a_learned_potential_in_cm⁻¹": 10, "most_imaginary_phonon_(negative_or_0_if_there_is_none)_by_a_learned_potential_in_cm⁻¹": 0, "top_of_the_phonon_spectrum_by_a_learned_potential_in_cm⁻¹": 927, "mean_phonon_frequency_by_a_learned_potential_in_cm⁻¹": 324, "ratio_of_the_lowest_phonon_gap's_upper_edge_to_its_lower_(1_if_there_is_no_gap)_by_a_learned_potential": 1.04, "zero-point_energy_by_a_learned_potential_in_meV_per_atom": 60.2, "vibrational_entropy_at_298_K_by_a_learned_potential_in_J/(K·mol_of_atoms)": 24.1, "harmonic_heat_capacity_at_298_K_by_a_learned_potential_in_J/(K·mol_of_atoms)": 19.8}, "notes_on_the_results": {"notes": ["Harmonic phonons in the learned potential PET-OMAD, which learned PBEsol, from moving each atom in a supercell at least 12 Å across. The potential itself relaxed the crystal, to 15.49 Å³ per atom, and every value here is for that structure, which DFT didn't relax. The potential has no electric fields, so a polar insulator's LO–TO splitting is missing, and the top of its spectrum may be too low.", "Stability: no mode is imaginary at the wavevectors that were calculated. Between them the interpolation dips to 36i cm⁻¹ in a few modes, which is probably its own error. But the mode of 10 cm⁻¹ at q = (1/2, 0, 0) is within the calculation's noise of zero, and so might be imaginary. A weak instability to a uniform strain can be missed. Here q is in the reciprocal axes of the conventional cell.", "At Γ the optical modes are at 17, 19, 20, 21, 27, 30, 38, 41, 44, 44, 44, 44, 55, 64, 64, 65, 66, 67, 67, 68, 71, 73, 73, 73, 74, 75, 75, 77, 77, 77, 81 (×2), 82, 83, 83, 86, 91, 92, 92, 93, 93, 94, 94, 94, 97, 99, 100, 100, 100, 101, 102, 102, 103, 103, 103, 103, 105, 105, 107, 108, 108, 109, 110 (×2), 110, 115, 115, 117, 117, 122, 127, 127, 127, 128, 129, 131, 132, 132, 134, 136, 136, 137, 138, 140 (×2), 141, 141, 142, 143, 151, 152, 154, 154, 155, 157, 158, 161, 165, 166, 169, 169, 170, 174, 177, 178, 178, 180, 182, 183, 183, 183, 183, 184, 184, 187, 188 (×2), 199, 199, 202, 203, 203, 204, 206, 206, 207, 208, 209, 210, 210, 210, 210, 211, 211, 212, 214, 215, 217, 218, 220, 221, 226, 227, 234, 234, 235, 236, 236, 237, 239, 240, 241, 242, 251, 251, 252, 252, 252 (×2), 253, 253, 255, 255, 256, 256, 261, 261, 261, 261, 270, 271, 271, 272, 279, 280 (×2), 281, 288, 288, 290, 291, 296, 296, 296, 296, 297, 297, 297, 298, 303, 303, 305, 306, 317, 317, 317, 318, 326, 326, 327, 327, 348, 349, 352, 353, 355, 356, 356, 357, 366, 366, 367, 367, 374, 376, 378, 378, 380, 381, 382, 382, 404, 405, 406, 406, 440, 440, 440, 441, 441, 442, 443, 443, 445, 446, 447, 449, 483, 484, 486, 486, 499, 499, 499, 499, 511, 511, 512, 513, 513, 514, 514, 519, 521, 521, 522, 523, 534, 534, 536, 537, 540, 540, 540, 541, 546, 551, 554, 555, 555, 555, 559, 560, 570, 571, 574, 574, 588, 588, 589, 589, 620, 620, 621, 621, 629, 629, 631, 631, 672, 687, 689, 702, 751 (×2), 771 (×2), 785, 791, 797, 801, 833, 843, 844, 849, 853, 853, 853, 854, 857, 859 (×2), 859 (×2), 860, 864, 874, 879, 879, 885 and 886 cm⁻¹. The whole spectrum's top is 927 cm⁻¹.", "On the zone's boundary, where a wave doubles the cell, the lowest mode at each point is 10 cm⁻¹ at q = (1/2, 0, 0), 27 cm⁻¹ at q = (0, 0, 1/2), 27 cm⁻¹ at q = (1/2, 0, 1/2), 33 cm⁻¹ at q = (0, 1/2, 0), 34 cm⁻¹ at q = (1/2, 1/2, 0), 37 cm⁻¹ at q = (0, 1/2, 1/2) and 38 cm⁻¹ at q = (1/2, 1/2, 1/2). The softest has 57% of its kinetic energy on Nb, 27% on O and 16% on K, and moves the atoms mostly along b.", "Branches, with each element's share of their kinetic energy: 228 from 0 to 409 cm⁻¹ (51% O, 28% Nb, 21% K); 12 from 426 to 462 cm⁻¹ (92% O); 64 from 481 to 808 cm⁻¹ (90% O, 10% Nb); 20 from 823 to 927 cm⁻¹ (91% O). The widest gap between them spans 19 cm⁻¹. The lowest gap runs from 409 to 426 cm⁻¹, and the frequency of its upper edge is 1.04 times that of its lower edge.", "The mean frequency is 324 cm⁻¹. By element it is 102 for K, 243 for Nb and 404 for O. At 298 K the root-mean-square displacement along one axis, averaged over all directions, is 0.192 Å for K, 0.130 Å for Nb and 0.154 Å for O. No displacement here counts as a value, and each may be far off, since they rest on the longest waves, which the interpolation makes too soft.", "The zero-point energy is 60.2 meV per atom, and the vibrational free energy, with it, is 23 meV per atom at 298 K, −78 at 600 K and −268 at 1000 K. At 298 K the entropy is 24.1 and the heat capacity at constant volume 19.8 J/(K·mol of atoms), which is 79% of 3R. These leave out anharmonicity, thermal expansion and any part of the electrons or spins.", "Along (ζ, 0, 0), ζ = 0: 0 (×3), 17, 19, 20, 21, 27, 30, 38, 41, 44, 44, 44 (×2), 55, 64, 64, …, 874, 879, 879, 885, 886; ζ = 1/4*: 5, 5, 10, 14, 16, 22, 25, 26, 27, 33, 44, 44, 44 (×2), 46, 54, …, 866, 872, 879 (×2), 885, 886; ζ = 1/2: 10 (×2), 11 (×2), 20 (×2), 25 (×2), 29 (×2), 44 (×2), 44 (×2), 51 (×2), 64 (×2), 65 (×2), 67 (×2), 70 (×2), 71 (×2), 74 (×2), 76 (×2), …, 859 (×2), 859 (×2), 869 (×2), 879 (×2), 885 (×2).", "Along (0, ζ, 0), ζ = 0: as above; ζ = 1/4*: 15, 22, 25, 27, 31, 32, 36, 39, 54, 55, 57, 59, 61, 64, 65, …, 882, 887, 888, 889, 891; ζ = 1/2: 33 (×2), 35 (×2), 44 (×2), 45 (×2), 52 (×2), 53 (×2), 60 (×2), 62 (×2), 69 (×2), 71 (×2), 75 (×2), 76 (×2), 78 (×2), 78 (×2), 83 (×2), …, 856 (×2), 882 (×2), 882 (×2), 905 (×2), 905 (×2).", "Along (0, 0, ζ), ζ = 0: as above; ζ = 1/4*: 19i, 17i, 17, 22, 25, 27, 28, 29, 33, 33, 43, 48, 48, 51, 51, …, 873, 905, 909, 909, 912; ζ = 1/2: 27 (×2), 29 (×2), 47 (×2), 50 (×2), 54 (×2), 55 (×2), 57 (×2), 58 (×2), 64 (×2), 66 (×2), 68 (×2), 69 (×2), 72 (×2), 74 (×2), 75 (×2), …, 862 (×2), 868 (×2), 879 (×4), 922 (×2), 927 (×2)."], "on_the_method": {"caveats": ["The mode of 10 cm⁻¹ at q = (1/2, 0, 0) is within the calculation's noise of zero, and so might be imaginary.", "Stability: no mode is imaginary at the wavevectors that were calculated. Between them the interpolation dips to 36i cm⁻¹ in a few modes, which is probably its own error. But the mode of 10 cm⁻¹ at q = (1/2, 0, 0) is within the calculation's noise of zero, and so might be imaginary."]}}, "run_times": {"this_calculation": ["The learned potential PET-OMAD, relaxation, and finite-displacement phonons in a supercell (864 atoms, 648 displacements): 12 min on 16 vCPUs (AMD EPYC).", "phonopy, phonon spectrum and thermal properties from given force constants (108 atoms): 15 s on 4 vCPUs (AMD EPYC).", "phonopy, phonon dispersion from given force constants (108 atoms): 4 s on 4 vCPUs (AMD EPYC).", "Together these used 3.2 vCPU-hours."]}}